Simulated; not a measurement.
{"series": "Ru in place of Mo at the grain boundaries of MoSi2 (C11b)", "what_changes": "the boundary", "about": "These values are gathered from the members' own records, and the series may have further members that aren't given here. A pair of members is compared in the methods that have both. The methods disagree on it if two put it in opposite orders, each by more than any stated margin, and it's otherwise too close to tell if one is within that margin. Signs are counted likewise. A percentage is null where the mean size is within the margin. Agreement between methods doesn't show that they're right.", "quantities": [{"quantity": "segregation energy, in eV: the guest's lowest form at the boundary less its lowest in the bulk, so negative where it's bound", "methods_and_checks": ["r²SCAN relaxations, from a learned potential's search, with the other methods as single points on those structures, scaled to their own lattices. They're at 0 K, with one guest in a small periodic cell. A guest is kept to its named sort of site, in the bulk too, though it may prefer another. In our tests on 6 cases in conducting compounds, twice the area moved the lowest segregation energy by 0.03 eV on average (3% of the mean size, and at most 0.05 eV), and the change in the work of separation by 0.02 eV on average (2% of the mean size, and at most 0.03 eV). Harder searches on other potentials found a form over 0.05 eV lower, in the bulk or at the boundary, in 1 of 20 random cases, and on the faces in 1 of 20. The wider cells were of NiAl, RuAl and TiN, the searches were in those, ZrN and TaN, and neither had a silicide or an antisite. The perfect crystal's energy, from which a segregation energy counts, is corrected to a cell of 432 sites, by a method's own change there, or else by that of r²SCAN (or RPBE, for RPBE+D4). In MoSi2 and WSi2 a defect's energy can converge slowly with the cell's size. So a weak binding's sign may differ at a lower coverage. Too few measurements could be compared to pass or fail our segregation energies in conducting compounds. Against the only one, a loosely measured free energy in NiAl, r²SCAN bound the guest too strongly, by 438% of the measured size."], "members": [{"member": "(211) twin boundary", "r²SCAN": -0.55, "PBEsol": -0.54, "RPBE": -0.53}, {"member": "(112)[1-10] symmetric tilt boundary", "r²SCAN": -0.33, "PBEsol": -0.3, "RPBE": -0.31}, {"member": "(114)[1-10] symmetric tilt boundary", "r²SCAN": -1.07, "PBEsol": -1.02, "RPBE": -1.0}], "agreement": {"margin": 0.05, "all methods": {"on_each_member's_sign": {"agree": 3, "disagree": 0}, "on_each_pair's_order": {"agree": 3, "disagree": 0}}, "PBEsol against r²SCAN": {"on_each_member's_sign": {"agree": 3, "disagree": 0}, "on_each_pair's_order": {"agree": 3, "disagree": 0}, "mean_difference": 0.03, "mean_absolute_difference_as_percent_of_the_mean_size": 4.6, "mean_absolute_difference_in_changes_between_members_as_percent_of_their_mean_size": 5.4}, "RPBE against r²SCAN": {"on_each_member's_sign": {"agree": 3, "disagree": 0}, "on_each_pair's_order": {"agree": 3, "disagree": 0}, "mean_difference": 0.0367, "mean_absolute_difference_as_percent_of_the_mean_size": 5.6, "mean_absolute_difference_in_changes_between_members_as_percent_of_their_mean_size": 6.8}}}, {"quantity": "change in the ideal work of separation, in eV for each guest, when the boundary is parted into two free faces, with the guest in its lowest form on or just under either face", "methods_and_checks": ["r²SCAN relaxations, from a learned potential's search, with the other methods as single points on those structures, scaled to their own lattices. They're at 0 K, with one guest in a small periodic cell. A guest is kept to its named sort of site, in the bulk too, though it may prefer another. In our tests on 6 cases in conducting compounds, twice the area moved the lowest segregation energy by 0.03 eV on average (3% of the mean size, and at most 0.05 eV), and the change in the work of separation by 0.02 eV on average (2% of the mean size, and at most 0.03 eV). Harder searches on other potentials found a form over 0.05 eV lower, in the bulk or at the boundary, in 1 of 20 random cases, and on the faces in 1 of 20. The wider cells were of NiAl, RuAl and TiN, the searches were in those, ZrN and TaN, and neither had a silicide or an antisite. Too few measurements could be compared to pass or fail our changes to cohesion in conducting compounds. r²SCAN had the right sign for 0 of 2 guests that mechanical tests find to strengthen NiAl's boundaries, or for 2 of 2 with the guest left where the cut finds it. No other compound was checked."], "members": [{"member": "(211) twin boundary", "r²SCAN": -1.1, "PBEsol": -1.04, "RPBE": -0.98}, {"member": "(112)[1-10] symmetric tilt boundary", "r²SCAN": -0.96, "PBEsol": -0.98, "RPBE": -0.91}, {"member": "(114)[1-10] symmetric tilt boundary", "note": "In r²SCAN, on the faces, the cell without the guest is magnetic, which may be an artefact. So its faces are metastable, and the value of a guest that disturbs them is unsure by up to about 0.4 eV.", "r²SCAN": -0.66, "PBEsol": -0.66, "RPBE": -0.67}], "agreement": {"margin": 0.05, "all methods": {"on_each_member's_sign": {"agree": 3, "disagree": 0}, "on_each_pair's_order": {"agree": 3, "disagree": 0}}, "PBEsol against r²SCAN": {"on_each_member's_sign": {"agree": 3, "disagree": 0}, "on_each_pair's_order": {"agree": 3, "disagree": 0}, "mean_difference": 0.0133, "mean_absolute_difference_as_percent_of_the_mean_size": 2.9, "mean_absolute_difference_in_changes_between_members_as_percent_of_their_mean_size": 18.2}, "RPBE against r²SCAN": {"on_each_member's_sign": {"agree": 3, "disagree": 0}, "on_each_pair's_order": {"agree": 3, "disagree": 0}, "mean_difference": 0.0533, "mean_absolute_difference_as_percent_of_the_mean_size": 6.6, "mean_absolute_difference_in_changes_between_members_as_percent_of_their_mean_size": 29.5}}}]}